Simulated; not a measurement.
{"formula": "SrGeRuO6", "space_group": "P-31c", "property": "infrared spectrum", "method": {"name": "r²SCAN, from the harmonic vibrations at Γ and the Born charges, with those charges from Berry phases, and with the electronic permittivity in HSE06", "program": "dft", "known_error": "In our tests of r²SCAN on 200 measured infrared and Raman lines of 41 crystals, half of the frequencies were within 1.6% and nine in ten within 7%, soft ones worst, but no intensity was compared with a measurement; none of those tests was on a magnet."}, "notes": ["In our tests HSE06's electronic permittivity was 5% below the measured one in MnO, and 7 to 25% below PBEsol+U's in four oxides.", "By symmetry, the optical modes are 3A1g + 8Eg, seen in Raman spectra alone; 5A2u + 9Eu, seen in infrared spectra alone; and 4A1u + 5A2g, seen in neither.", "Only a few kinds of bond are examined in naming a mode's motion, so it may also stretch others.", "The magnetic order has less symmetry than the atoms, and the modes are averaged over its domains, so any splitting that it causes is left out.", "The lines are at their harmonic, transverse frequencies. Stability away from Γ wasn't calculated. Intensities are areas, averaged over directions and for a mole of the formula as it's written. A relative one has the largest as 100, and is null where symmetry forbids the line. Brackets give the direction of the field that is absorbed. Only the main shares of the kinetic energy are given.", "The remaining notes are on the crystal's structure and ground state.", "r²SCAN can choose the wrong magnetic order, or give one to a crystal that really has none."], "caution": "The crystal's structure or ground state is in some doubt; see the notes after the results.", "values": {"infrared_active_lines": 14, "strongest_line_cm-1": 483, "its_intensity_km_per_mol": 3155, "total_intensity_km_per_mol": 7861, "highest_polar_longitudinal_frequency_cm-1": 720, "lines": [{"frequency_cm-1": 66, "symmetry": "Eg", "relative_intensity": null, "raman_active": true, "kinetic_energy": "Ru 37%, O 35%, Ge 27%"}, {"frequency_cm-1": 102, "symmetry": "Eu (⊥ c)", "relative_intensity": 0, "raman_active": false, "kinetic_energy": "Sr 99%"}, {"frequency_cm-1": 102, "symmetry": "A2g", "relative_intensity": null, "raman_active": false, "kinetic_energy": "Ru 45%, O 37%, Ge 18%"}, {"frequency_cm-1": 120, "symmetry": "Eu (⊥ c)", "relative_intensity": 7, "raman_active": false, "kinetic_energy": "Sr 75%"}, {"frequency_cm-1": 134, "symmetry": "A2u (∥ c)", "relative_intensity": 6, "raman_active": false, "kinetic_energy": "Sr 52%, Ge 24%, O 23%"}, {"frequency_cm-1": 152, "symmetry": "A2g", "relative_intensity": null, "raman_active": false, "kinetic_energy": "Ge 65%, Ru 31%"}, {"frequency_cm-1": 152, "symmetry": "A2u (∥ c)", "relative_intensity": 0, "raman_active": false, "kinetic_energy": "Ru 44%, Ge 36%"}, {"frequency_cm-1": 182, "symmetry": "A1u", "relative_intensity": null, "raman_active": false, "kinetic_energy": "Sr 97%"}, {"frequency_cm-1": 202, "symmetry": "Eu (⊥ c)", "relative_intensity": 1, "raman_active": false, "kinetic_energy": "O 98%"}, {"frequency_cm-1": 218, "symmetry": "Eg", "relative_intensity": null, "raman_active": true, "kinetic_energy": "O 98%"}, {"frequency_cm-1": 257, "symmetry": "A2u (∥ c)", "relative_intensity": 1, "raman_active": false, "kinetic_energy": "O 75%"}, {"frequency_cm-1": 262, "symmetry": "A2g", "relative_intensity": null, "raman_active": false, "kinetic_energy": "O 89%"}, {"frequency_cm-1": 273, "symmetry": "A1u", "relative_intensity": null, "raman_active": false, "kinetic_energy": "O 98%"}, {"frequency_cm-1": 286, "symmetry": "Eu (⊥ c)", "relative_intensity": 64, "raman_active": false, "kinetic_energy": "O 78%"}, {"frequency_cm-1": 288, "symmetry": "A1g", "relative_intensity": null, "raman_active": true, "kinetic_energy": "O 100%"}, {"frequency_cm-1": 292, "symmetry": "Eg", "relative_intensity": null, "raman_active": true, "kinetic_energy": "O 80%"}, {"frequency_cm-1": 315, "symmetry": "Eu (⊥ c)", "relative_intensity": 7, "raman_active": false, "kinetic_energy": "Ge 52%, Ru 36%"}, {"frequency_cm-1": 315, "symmetry": "Eg", "relative_intensity": null, "raman_active": true, "kinetic_energy": "Ge 54%, Ru 34%"}, {"frequency_cm-1": 459, "symmetry": "Eu (⊥ c)", "relative_intensity": 0, "raman_active": false, "kinetic_energy": "O 97%", "motion": "stretches Ge–O"}, {"frequency_cm-1": 461, "symmetry": "Eg", "relative_intensity": null, "raman_active": true, "kinetic_energy": "O 99%", "motion": "stretches Ge–O"}, {"frequency_cm-1": 483, "symmetry": "Eu (⊥ c)", "relative_intensity": 100, "raman_active": false, "kinetic_energy": "O 89%", "motion": "stretches Ru–O"}, {"frequency_cm-1": 500, "symmetry": "Eg", "relative_intensity": null, "raman_active": true, "kinetic_energy": "O 88%", "motion": "stretches Ru–O and Ge–O"}, {"frequency_cm-1": 538, "symmetry": "A2u (∥ c)", "relative_intensity": 6, "raman_active": false, "kinetic_energy": "O 83%", "motion": "stretches Ge–O"}, {"frequency_cm-1": 549, "symmetry": "A2g", "relative_intensity": null, "raman_active": false, "kinetic_energy": "O 91%", "motion": "stretches Ge–O"}, {"frequency_cm-1": 550, "symmetry": "Eu (⊥ c)", "relative_intensity": 28, "raman_active": false, "kinetic_energy": "O 94%", "motion": "stretches Ru–O"}, {"frequency_cm-1": 557, "symmetry": "Eg", "relative_intensity": null, "raman_active": true, "kinetic_energy": "O 95%", "motion": "stretches Ru–O"}, {"frequency_cm-1": 646, "symmetry": "A2u (∥ c)", "relative_intensity": 22, "raman_active": false, "kinetic_energy": "O 82%", "motion": "stretches Ru–O"}, {"frequency_cm-1": 654, "symmetry": "A1g", "relative_intensity": null, "raman_active": true, "kinetic_energy": "O 100%", "motion": "stretches Ge–O"}, {"frequency_cm-1": 654, "symmetry": "A1u", "relative_intensity": null, "raman_active": false, "kinetic_energy": "O 100%", "motion": "stretches Ge–O"}, {"frequency_cm-1": 658, "symmetry": "Eu (⊥ c)", "relative_intensity": 6, "raman_active": false, "kinetic_energy": "O 94%"}, {"frequency_cm-1": 666, "symmetry": "Eg", "relative_intensity": null, "raman_active": true, "kinetic_energy": "O 93%"}, {"frequency_cm-1": 716, "symmetry": "A1u", "relative_intensity": null, "raman_active": false, "kinetic_energy": "O 100%", "motion": "stretches Ru–O"}, {"frequency_cm-1": 716, "symmetry": "A2g", "relative_intensity": null, "raman_active": false, "kinetic_energy": "O 79%, Ru 16%", "motion": "stretches Ru–O"}, {"frequency_cm-1": 719, "symmetry": "A1g", "relative_intensity": null, "raman_active": true, "kinetic_energy": "O 100%", "motion": "stretches Ru–O"}]}, "structure": {"cell": {"a": 5.073, "c": 10.736}, "sites": [["Sr", "2b", 0, 0, 0], ["Ge", "2c", "1/3", "2/3", 0.25], ["Ru", "2d", "2/3", "1/3", 0.25], ["O", "12i", 0.0026, 0.3878, 0.1505]], "relaxed_in": "r²SCAN", "starting_structure": "a calculated one from the Alexandria database"}, "ground_state": {"method": "r²SCAN", "program": "dft", "energy_above_hull_meV_per_atom": 52, "magnetic_order": "antiferromagnetic"}, "notes_on_the_results": {"notes": ["The Born charges, as means over directions and each element's atoms, are 2.85 for Sr, 4.12 for Ge, 5.19 for Ru and −2.03 for O. A line's dipole needn't follow from the mean Born charges, since their principal values run from 2.47 to 3.59 for Sr, from 0.96 to 5.70 for Ge, from 3.57 to 5.99 for Ru and from −3.56 to −0.98 for O.", "The remaining notes are on the crystal's structure and ground state.", "A distortion to a lower symmetry strains the crystal by up to 2.6% and shifts atoms by up to 0.09 Å, which is averaged out in the structure that is given.", "Without a U, the gap in r²SCAN of a compound with moments on an open d shell can be several times too narrow.", "The ground state leaves out spin–orbit coupling, which is strong on Ru, and can change or remove the moments, and with them the order and any gap."]}, "run_times": {"this_property": ["r²SCAN finite-difference Γ-point phonons with their ground state (36 atoms, 96 k-points, spin-polarised): 58 min on 16 vCPUs (Intel Xeon).", "r²SCAN single point with Berry-phase polarisation, 55 runs (36 atoms, 160 k-points, spin-polarised): 94 s to 11 min each on 16 vCPUs, summing to 3.2 h.", "HSE06 single point (36 atoms, 20 k-points, spin-polarised): 66 s on 16 vCPUs (Intel Xeon).", "HSE06 DFPT permittivity and Born charges with their ground state (36 atoms, 20 k-points, further k-points of its own for the field's response, spin-polarised): 14 min on 32 vCPUs (AMD EPYC).", "Together these used 75 vCPU-hours."]}}